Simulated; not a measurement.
{"formula": "NiSnGe", "space_group": "F-43m", "property": "optical response and colour of a metal", "method": {"name": "r²SCAN", "program": "dft", "known_error": "In our tests on 21 metals, its reflectance near 633 nm missed the measured one by 4 percentage points in the median, but by 19 to 28 in copper, TiN and AuAl₂, and in an earlier test by 38 in VN."}, "notes": ["The spectrum is that of independent particles, without local fields or spin–orbit coupling. The free electrons' damping isn't calculated, but taken as 0.1 eV. The transitions between bands are smeared by 0.1 eV, and their lifetimes, which would smooth peaks and dips, are left out.", "A reflectance is a flat surface's at normal incidence, and the colour is that of its mirror reflection in daylight. They and ε are means over polarisations. The film is free-standing and has that mean ε, and the sunlight is AM1.5G. The sphere is far smaller than the wavelength, and a value for a range is a mean over photon energy.", "The lowest plasmon is taken as the first energy at which ε₁ rises through zero with an ε₂ under 2, or under 5 if that zero is sharp. The strongest peak of energy loss can lie far higher. Over 8 eV ε₁ often grazes zero, so the plasmon can be many eV wide, and another zero could have counted. Its energy hasn't been tested against measurement.", "The remaining notes are on the crystal's structure and ground state.", "r²SCAN puts grey tin, the reference for Sn, about 0.1 eV per atom too far below white tin, the metal (against the real difference in Mehl et al., arXiv:2010.07168). So a metal's formation energy can be about 0.1 eV too high for each Sn atom, as our fit to measured intermetallics also finds, with a wide scatter. That changes its energy above the hull only where elemental Sn is a competing phase."], "values": {"unscreened_plasma_energy_of_free_electrons_eV": 6.17, "lowest_plasmon_eV": 16.0, "interband_onset_eV": null, "reflectance_percent": {"450 nm": 57, "550 nm": 65, "633 nm": 66, "650 nm": 64}, "permittivity_at_633_nm": {"ε1": -3.1, "ε2": 42}, "interband_ε2": {"0.5 eV": 27, "0.75 eV": 20, "1 eV": 19, "1.25 eV": 19, "1.5 eV": 26, "2 eV": 40, "3 eV": 13, "5 eV": 7.0}, "plasmonic_quality_−ε1/ε2_at_633_nm": 0.08, "colour_CIELAB": {"L*": 84, "a*": 1, "b*": 8, "C*": 8}, "sunlight_absorbed_by_an_opaque_piece_percent": 38, "daylight_through_a_10_nm_film_percent": 16, "absorption_of_a_small_sphere_in_water_um2_per_um3": {"400 to 700 nm": 13, "700 to 1350 nm": 5.0}, "mean_interband_ε2_from_800_to_2500_nm": 21}, "structure": {"cell": {"a": 5.967}, "sites": [["Ni", "4a", 0, 0, 0], ["Sn", "4c", 0.25, 0.25, 0.25], ["Ge", "4d", 0.75, 0.75, 0.75]], "relaxed_in": "r²SCAN", "starting_structure": "a calculated one from the Open Quantum Materials Database"}, "ground_state": {"method": "r²SCAN", "program": "dft", "energy_above_hull_meV_per_atom": 90, "magnetic_order": "none"}, "notes_on_the_results": {"notes": ["The mean ε₁ first rises through zero at 1.23 eV, but with an ε₂ of 21 that is too damped to count as a plasmon. The lowest zero that is sharp, or has little loss, is the plasmon at 16.00 eV.", "Up to 8 eV, the mean ε₂ of the transitions between bands has local peaks of 41 at 1.9 eV, 20 at 3.6 eV and 5.7 at 6.4 eV. It is already over 1 at 0.3 eV, the lowest energy that is looked at, so no onset is given. A clear window, in which it stays under 1 just above the plasmon, is looked for only where the plasmon lies under 5 eV.", "Between 0.5 and 5 eV, a small sphere of it in water absorbs with its most prominent peak at 3.06 eV, where its cross-section for each volume is 24 μm² per μm³ and ε is −1.1 + 13i. By 5 eV that cross-section has risen further, to 52. The sphere's plasmon needs ε₁ near −3.5 and a small ε₂."]}, "run_times": {"this_property": ["r²SCAN single point with independent-particle optics (3 atoms, 10×10×10 k-mesh, 46 bands, k·p interpolation between the k-points): 19 s on 4 vCPUs (AMD EPYC)."]}}